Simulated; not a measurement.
{"material": "amorphous Al₆₆Hf₃₄ oxide", "family": "amorphous high-κ oxides", "design": {"base": "Al", "second": "Hf", "second_percent": 34, "third": null, "third_percent": 0, "fourth": null, "fourth_percent": 0, "nitrogen": 0}, "nominal_atomic_percent": {"Al": 24.72, "Hf": 12.73, "O": 62.55}, "method": "One cell of this glass, which learned potentials quenched from the melt and DFT then relaxed. One cell's values scatter about the glass's. Springs kept the hot anions from pairing. So fast a quench leaves more disorder than a real glass has, and the composition may really crystallise or unmix. VASP then calculated the cells in r²SCAN+rVV10 at one k-point, without spin. A cell counts as relaxed if no force is over 0.15 eV/Å. A learned potential proposes how the ions follow a strain or a field, and directions in which it slides are pinned. That can leave one cell's modulus a fifth too high. The moduli are Voigt's averages, an upper bound. Neighbours are counted within 1.32 times the cation's usual distance to its three nearest anions, and their means are over the cations. The mean bond length averages each kind of bond's median. The formation energy is from the elements' crystals and molecules, whose runs had their own cutoff and k-meshes, with no correction. The electrons' responses are plain r²SCAN's. The spectrum is of independent electrons on a finer mesh, with the empty bands raised by HSE06's shift. Tauc's line is fitted where α is 30,000 to 200,000 per cm, and no gap is given where it ends well below the cells' lowest transitions. The index is at 633 nm, from ε∞ in a finite field, with that spectrum's dispersion.", "check_against_measurements": {"summary": "Against measurements on dense films and bulk glasses of oxides and oxynitrides, this method's mean error, and its root-mean-square error in a change, were: density 1% low and 5% (45 cases); Young's modulus 18% low and 21% (29 cases); index 1% high and 3% (34 cases); dielectric constant κ 3% low and 37% (76 cases); Tauc gap 13% low and 23% (31 cases, and 1 with no value). Over amorphous materials of all sorts, they were 1% high and 2% for 50 bond lengths, and 1% high and 13% for 53 coordination numbers. No formation energy or thermal conductivity was compared.", "properties": {"density": {"bar": "met", "least_change_taken_as_resolved": "12%"}, "Young's modulus": {"bar": "missed, with an error in a change of 21% (23% among films), against a bar of 11% and 64% for predicting no change", "least_change_taken_as_resolved": "26%"}, "refractive index": {"bar": "missed, with an error in a change of 4.1% among films, against a bar of 3.5% and 19% for predicting no change", "least_change_taken_as_resolved": "7%"}, "dielectric constant κ": {"bar": "missed, with an error in a change of 37% (45% among films), against a bar of 15% and 90% for predicting no change", "least_change_taken_as_resolved": "57%"}, "Tauc gap": {"bar": "missed, with an error in a change of 23%, against a bar of 9% and 39% for predicting no change", "least_change_taken_as_resolved": "26%"}, "mean bond length": {"bar": "missed, with an error in a change of 2.7% among films, against a bar of 2% and 22% for predicting no change", "least_change_taken_as_resolved": "4%"}, "mean coordination number": {"bar": "missed, with an error in a change of 13% (15% among films), against a bar of 10% and 69% for predicting no change", "least_change_taken_as_resolved": "17%"}}}, "atoms_in_the_cell": {"Al": 24, "Hf": 12, "O": 60}, "density_g_per_cm3": 5.56, "youngs_modulus_gpa": 139.795, "mean_coordination": 5.111, "mean_bond_length_angstrom": 1.923, "formation_energy_ev_per_atom": -3.405, "bulk_modulus_gpa": 71.801, "shear_modulus_gpa": 59.462, "failures": [], "structure_from_the_learned_potential": {"cubic_cell_side_angstrom": 10.404, "positions_angstrom": {"Al": [[0.734, 9.341, 0.817], [6.684, 1.126, 7.944], [8.004, 6.627, 0.931], [1.636, 4.699, 2.045], [5.656, 2.301, 0.328], [1.995, 5.931, 6.168], [3.911, 7.832, 4.587], [7.005, 2.029, 3.029], [8.157, 8.821, 7.947], [4.912, 6.343, 7.151], [6.27, 8.785, 5.609], [3.898, 9.606, 0.681], [5.973, 4.788, 1.276], [3.042, 8.106, 9.024], [10.107, 2.82, 1.535], [5.663, 7.718, 9.992], [8.824, 8.669, 3.342], [1.693, 9.486, 6.66], [0.365, 3.49, 6.255], [4.104, 3.774, 7.056], [2.411, 2.917, 4.582], [1.076, 7.673, 3.685], [3.567, 6.748, 1.755], [1.524, 3.529, 9.274]], "Hf": [[8.256, 4.048, 9.256], [10.073, 1.148, 8.738], [7.305, 4.058, 6.226], [3.34, 1.261, 8.638], [0.586, 0.468, 4.023], [5.702, 9.721, 2.885], [7.694, 9.981, 0.266], [4.562, 0.979, 5.56], [9.025, 6.592, 6.158], [8.617, 4.462, 3.569], [2.72, 1.734, 1.816], [0.286, 6.676, 8.984]], "O": [[5.943, 2.992, 1.925], [7.551, 5.365, 2.13], [9.606, 7.912, 7.78], [4.258, 7.928, 2.871], [0.407, 0.021, 7.38], [9.778, 7.257, 4.262], [6.422, 1.022, 9.78], [7.732, 2.641, 7.741], [1.422, 3.444, 0.722], [5.736, 9.073, 0.808], [5.142, 7.305, 5.727], [6.467, 3.822, 10.088], [10.344, 4.439, 2.492], [1.248, 8.14, 9.967], [7.145, 3.198, 4.451], [5.049, 1.981, 7.534], [6.166, 10.35, 6.611], [4.409, 0.487, 1.826], [9.15, 5.864, 10.168], [3.428, 5.478, 6.982], [7.259, 0.451, 2.004], [3.038, 0.285, 6.791], [8.635, 2.673, 2.584], [1.564, 5.289, 9.341], [9.764, 10.222, 0.04], [5.889, 1.028, 4.016], [0.095, 3.165, 8.003], [3.928, 2.164, 0.029], [9.37, 4.222, 5.529], [6.389, 6.326, 0.285], [2.586, 3.53, 2.943], [0.388, 8.862, 2.508], [7.072, 8.657, 3.978], [2.83, 1.213, 3.894], [2.833, 3.193, 8.104], [3.955, 2.954, 5.485], [4.736, 7.398, 8.515], [1.873, 6.457, 2.283], [9.318, 2.682, 10.301], [0.668, 1.476, 2.24], [8.265, 5.305, 7.659], [0.435, 5.975, 6.949], [2.248, 10.163, 1.106], [2.192, 7.983, 7.473], [2.394, 6.956, 4.771], [4.617, 9.453, 4.763], [3.724, 7.759, 0.31], [4.319, 5.233, 1.584], [8.22, 0.129, 8.36], [5.662, 4.713, 7.171], [0.795, 2.069, 5.242], [1.689, 4.336, 5.448], [7.552, 5.717, 5.037], [9.195, 10.222, 4.103], [1.507, 1.533, 9.447], [7.551, 8.039, 6.531], [3.702, 9.782, 9.307], [7.261, 8.391, 9.39], [8.353, 8.229, 1.594], [1.41, 9.217, 4.911]]}}, "structure_relaxed_by_dft": {"cubic_cell_side_angstrom": 10.385, "positions_angstrom": {"Al": [[0.733, 9.336, 0.823], [6.67, 1.125, 7.934], [7.987, 6.614, 0.919], [1.633, 4.69, 2.021], [5.638, 2.283, 0.343], [1.996, 5.92, 6.155], [3.894, 7.825, 4.571], [6.999, 2.021, 3.025], [8.138, 8.803, 7.93], [4.916, 6.334, 7.135], [6.25, 8.768, 5.6], [3.899, 9.586, 0.692], [5.96, 4.774, 1.271], [3.04, 8.097, 9.009], [10.088, 2.806, 1.532], [5.649, 7.703, 9.969], [8.811, 8.648, 3.336], [1.684, 9.468, 6.647], [0.365, 3.494, 6.249], [4.1, 3.772, 7.052], [2.406, 2.915, 4.572], [1.075, 7.651, 3.668], [3.555, 6.738, 1.745], [1.518, 3.518, 9.26]], "Hf": [[8.246, 4.048, 9.24], [10.042, 1.153, 8.712], [7.291, 4.037, 6.211], [3.334, 1.259, 8.615], [0.583, 0.47, 4.018], [5.7, 9.701, 2.88], [7.686, 9.962, 0.258], [4.547, 0.985, 5.542], [9.003, 6.581, 6.152], [8.602, 4.458, 3.563], [2.721, 1.737, 1.805], [0.299, 6.674, 8.964]], "O": [[5.93, 2.986, 1.931], [7.533, 5.356, 2.12], [9.59, 7.903, 7.765], [4.228, 7.94, 2.851], [0.388, 0.026, 7.34], [9.758, 7.225, 4.246], [6.393, 1.012, 9.759], [7.733, 2.624, 7.729], [1.425, 3.416, 0.717], [5.731, 9.05, 0.81], [5.122, 7.291, 5.706], [6.466, 3.794, 10.076], [10.323, 4.434, 2.473], [1.251, 8.136, 9.958], [7.134, 3.186, 4.44], [5.046, 1.993, 7.515], [6.151, 10.325, 6.613], [4.424, 0.509, 1.808], [9.132, 5.85, 10.137], [3.425, 5.474, 6.98], [7.251, 0.455, 1.997], [3.028, 0.283, 6.783], [8.629, 2.659, 2.586], [1.565, 5.28, 9.35], [9.753, 10.208, 0.04], [5.887, 1.024, 4.016], [0.084, 3.174, 7.996], [3.913, 2.178, 0.021], [9.352, 4.212, 5.514], [6.373, 6.303, 0.268], [2.568, 3.525, 2.937], [0.375, 8.848, 2.507], [7.065, 8.635, 3.974], [2.838, 1.211, 3.896], [2.816, 3.185, 8.079], [3.947, 2.961, 5.478], [4.733, 7.402, 8.485], [1.861, 6.45, 2.268], [9.305, 2.672, 10.282], [0.665, 1.46, 2.231], [8.255, 5.292, 7.637], [0.438, 5.96, 6.941], [2.255, 10.138, 1.129], [2.173, 7.972, 7.473], [2.388, 6.935, 4.754], [4.613, 9.439, 4.751], [3.728, 7.737, 0.3], [4.304, 5.223, 1.579], [8.2, 0.126, 8.359], [5.659, 4.705, 7.173], [0.794, 2.07, 5.236], [1.687, 4.331, 5.437], [7.529, 5.698, 5.03], [9.176, 10.195, 4.121], [1.5, 1.52, 9.42], [7.519, 8.008, 6.527], [3.698, 9.771, 9.303], [7.252, 8.365, 9.374], [8.333, 8.213, 1.59], [1.424, 9.193, 4.894]]}}, "run_times": ["melt and quench on the learned potential PET-MAD-S 1.6, 2 runs (99 atoms): 6,459 to 6,876 s each on 4 vCPUs (AMD EPYC).", "r²SCAN+rVV10 relaxation in VASP, 6 runs (96 to 104 atoms): 187 to 462 s each on 16 vCPUs (AMD EPYC, Intel Xeon).", "r²SCAN response to a field in VASP, 4 runs (96 to 104 atoms): 513 to 1,547 s each on 16 vCPUs (AMD EPYC, Intel Xeon).", "r²SCAN+rVV10 force constants in VASP, 4 runs (96 to 104 atoms): 486 to 797 s each on 16 vCPUs (AMD EPYC).", "r²SCAN+rVV10 elastic constants in VASP, 6 runs (96 to 104 atoms): 471 to 1,071 s each on 16 vCPUs (AMD EPYC, Intel Xeon).", "HSE06 levels in VASP, 4 runs (96 to 104 atoms): 98 to 213 s each on 16 vCPUs (AMD EPYC, Intel Xeon).", "r²SCAN optical spectrum in VASP, 4 runs (96 to 104 atoms): 380 to 978 s each on 16 vCPUs (AMD EPYC, Intel Xeon).", "melt and quench on the learned potential PET-MAD-S 1.6 (with VASP's single points, to correct its pressure), 4 runs (96 to 104 atoms): 5,615 to 7,244 s each on 4 vCPUs (AMD EPYC)."]}